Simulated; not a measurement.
{"film": "amorphous InGaZnO₄ of low density (4.75 g/cm³)", "defect": "an oxygen vacancy", "method": "Plane-wave PAW DFT in VASP 6.6.1, with the potentials In_d, Ga_d_GW, Zn, O and H, at 450 eV, in a periodic amorphous cell of about 72 metal atoms, made self-consistent at the one k-point (¼, ¼, ¼). Each run begins with a rough one in PBEsol, which in a charged cell gives a BRMIX warning, as it starts from neutral atoms. Every run is a single point at a structure that r²SCAN relaxed in our DFT code, in a cell that a learned potential had quenched. A defect's structure is a minimum from a search about one site. It needn't be the lowest there, nor its charge the stable one. The cell has one defect for about 100 O, and a uniform background cancels any charge. Its O are matched to the perfect film's by the least movement, which also names any vacant site, and a distance from the defect is from the nearest of that site and its H. r²SCAN and LAK are meta-GGAs, and HSE06 is a screened hybrid. A shift is a core electron's binding energy, as XPS sees it, less its element's mean in the perfect cell. An initial-state shift has no hole, and is that of the depth of r²SCAN's 1s level, for the metals too. A shift with the hole comes from the cost in total energy of taking an electron from one atom's O 1s, In 3d, Ga 2p or Zn 2p shell and out of the cell, while the valence electrons relax, without spin, and the atoms and the other core electrons are held. That cost less the 1s level's depth is set against its mean over eight O, or two atoms of that metal, drawn at random from the perfect cell, and the difference is added to the initial-state shift. A defect's cell is aligned with the perfect one on the levels of the half of the atoms that lie furthest from the defect. The atoms described are any hydroxyl's O, the nearest metal to any H on metal and, where electrons are trapped, the nearby metal or pair of metals whose spheres gain most s electrons in r²SCAN. Beside an H, those must also match the metals that hold the electrons in our DFT code. If that leaves no O or no metal, the most changed one is added, which is that within 4 Å whose 1s level the defect moves most, up or down. In, Ga and Zn count as bonded to O within 2.65, 2.35 and 2.5 Å, and to H within 2.45, 2.2 and 2.25, and H to O within 1.3.", "film's_making": "The film is modelled by 8 cubic, periodic and stoichiometric cells of 168 atoms, with no surface and no hydrogen of their own. A learned potential cooled each from a melt, at 10 K/ps from 1,900 to 700 K, in a swollen box that it then released, which left it less dense, with wider voids. r²SCAN relaxed the cells to zero pressure, though a cube keeps a shear stress of about 1 GPa, and aged them: it put a vacancy (neutral, and +2) or a proton at each O, or a hydride beside each metal atom, relaxed, undid that and relaxed again, and kept any form that was over 0.04 eV lower with no O–O or metal–metal bond. A wider search can still find lower ones. A sputtered or ALD film isn't made so, and its structure may differ.", "known_errors": "An initial-state shift can have the wrong sign beside a defect: in our first 450 or so defects, r²SCAN's hole added 0.4 to 1.0 eV at a hydroxyl, and took 0.3 to 1.0 eV from a metal with trapped electrons, 0.2 ± 0.1 from a hydride's metal and 0.1 ± 0.2 from an O beside a vacancy. Beside a charged defect that was alone, with no free carriers, the shifts would be roughly 0.2 eV higher for each positive charge and lower for each negative one, which can be 100% of them, and that isn't added. The few drawn atoms leave the zero of the shifts with a hole unsure by about 0.04 eV, or 8% of a shift of 0.5 eV. In five defects' cells, a cutoff of 600 eV or four k-points moved r²SCAN's shifts by at most 0.01 eV, or 2% of their mean size. Between gases, such shifts were within about 5% of those of PySCF with all electrons, though each metal had only two or three gases. No larger cell was tried, and no second code has repeated a film.", "lab_check": "Against hydroxyls' measured O 1s shifts in eight crystalline hydroxides and oxyhydroxides, r²SCAN's were 14% (0.16 eV) off on average, mostly too small, which passes our bar of 25%. LAK's and HSE06's were 12% off. In amorphous InGaZnO₄, ZnGa₂O₄ and ZnAl₂O₄, seven separations of O 1s from a metal's line, less the same in that metal's own oxide, were 92% (0.23 eV) off in r²SCAN, which misses that bar, though the sources themselves scatter by 0.1 to 0.3 eV. The shifts of metal–metal bonds in GaSe and InSe had the right sign and were 33% too small, but are too few for a test. No shift at a vacancy or a hydride was checked.", "series": "XPS shifts: oxygen vacancies in amorphous InGaZnO₄ of low density (4.75 g/cm³)", "cell": {"name": "cell 8, site 99", "atoms_with_no_defect": "In24 Ga24 Zn24 O96", "side_Å": 13.98, "film's_density_g/cm³": 4.75}, "charge": "0", "metals_about_the_vacant_site_in_the_perfect_film": "In2GaZn", "atoms_within_4_Å_of_the_defect_or_described_below,_by_their_numbers_in_this_cell,_xyz_in_Å": "the vacant site: 0.00 0.00 0.00; O 84: 0.21 0.31 1.72; Ga 42: -1.61 0.49 1.02; O 166: -2.32 -0.09 -0.65; Zn 50: -0.92 -0.46 -2.27; O 147: 0.30 2.52 -0.72; In 6: 1.84 -1.38 -1.30; O 131: -0.28 -2.13 -1.56; In 16: 0.96 2.35 1.34; O 132: 1.10 -0.02 -2.77; O 165: 3.02 0.05 -0.32; O 78: -1.71 2.30 1.20; Zn 57: 1.20 1.93 -2.35; O 144: 2.12 -2.48 0.46; O 160: -2.51 -0.55 2.27; Ga 38: 0.37 -0.23 3.50; Ga 28: -1.29 3.40 -0.19; Ga 47: -1.15 -3.48 -0.50; O 125: -0.68 -3.51 1.23; O 77: -1.70 0.91 -3.29; Zn 61: -1.66 -2.48 2.52; O 127: 0.02 -2.01 3.43", "about_this_form": ["The perfect film here is a lower form of the cell, to which the search for this defect led, though the drawn atoms are the first form's."], "atoms": [{"line": "O 1s of atom 78", "is": "the most changed O within 4 Å", "neighbours_(and_how_many_O_each_metal_has)": "Ga at 1.82 Å (4 O), Ga at 1.83 Å (4 O)", "from_the_defect_Å": 3.11, "in_the_perfect_film": "Ga at 1.83 Å (4 O), Ga at 1.87 Å (4 O), In at 2.36 Å (6 O)", "moved_from_there_Å": 0.54, "initial-state_shift_in_r²SCAN_eV": -0.51, "of_which_the_change_from_the_perfect_film_eV": -0.5, "shift_with_the_hole_eV": {"r²SCAN": -0.45, "LAK": -0.42, "HSE06": -0.45}}, {"line": "In 3d of atom 16", "is": "a metal with a share of the trapped electrons", "neighbours": "O at 2.17, 2.20 and 2.20 Å; nearest metal Zn at 2.54 Å", "from_the_defect_Å": 2.87, "in_the_perfect_film": "O at 2.10, 2.13, 2.17, 2.19, 2.36 and 2.43 Å; nearest metal Ga at 2.96 Å", "moved_from_there_Å": 0.89, "s_electrons_gained_in_r²SCAN": 0.2, "initial-state_shift_in_r²SCAN_eV": 0.21, "of_which_the_change_from_the_perfect_film_eV": -0.14, "shift_with_the_hole_eV": {"r²SCAN": -0.29, "LAK": -0.23, "HSE06": -0.36}}], "other_atoms_within_4_Å": {"columns": "the atom (and its neighbours), its distance from the defect in Å, its initial-state shift in r²SCAN, and the change in that from the perfect film, in eV", "rows": ["O 84 (InGa2, was InGaZn) 1.76 0.26 0.01", "Ga 42 (4 O) 1.97 0.24 0.03", "O 166 (In2GaZn) 2.41 0.55 0.06", "Zn 50 (4 O, was 5 O) 2.49 0.50 0.44", "O 147 (InGaZn) 2.64 0.04 0.06", "In 6 (5 O, was 6 O) 2.64 0.04 0.22", "O 131 (InGaZn2) 2.65 0.58 0.27", "O 132 (In2Zn2) 2.98 0.45 0.31", "O 165 (In2Ga, was In3Ga) 3.04 0.26 -0.33", "Zn 57 (4 O) 3.26 0.37 0.00", "O 144 (In3) 3.29 -0.53 0.03", "O 160 (Ga2Zn) 3.43 0.40 -0.11", "Ga 38 (4 O) 3.53 0.44 0.20", "Ga 28 (4 O) 3.65 -0.05 -0.07", "Ga 47 (4 O) 3.70 -0.20 0.24", "O 125 (InGaZn) 3.79 -0.33 0.08", "O 77 (In2Zn) 3.81 0.00 0.14", "Zn 61 (4 O) 3.91 -0.21 -0.01", "O 127 (Ga2Zn) 3.98 -0.10 -0.23"]}, "initial-state_shifts_in_r²SCAN_of_the_cell's_95_O": {"mean_change_from_the_perfect_film_of_the_12_within_4_Å_eV": -0.02, "greatest_eV": {"here": 0.86, "at_the_same_sites_in_the_perfect_film": 0.79}, "number_over_+0.8_eV": {"here": 1, "at_the_same_sites_in_the_perfect_film": 0}}, "mean_seconds_for_one_hole_on_16_vCPUs,_with_the_last_two_starting_from_r²SCAN's_orbitals": {"the start in PBEsol": 366, "r²SCAN": 594, "LAK": 710, "HSE06": 3018}, "run_times": ["r²SCAN ground state, with core levels and field gradients, in VASP, 2 runs (167 to 168 atoms): 1,018 to 1,246 s each on 16 vCPUs (AMD EPYC).", "single points with a core hole in r²SCAN, then LAK, then HSE06, in VASP, 2 runs (167 atoms): 3,969 to 5,411 s each on 16 vCPUs (AMD EPYC, Intel Xeon).", "LAK ground state, with core levels and field gradients, in VASP (167 atoms): 1,460 s on 16 vCPUs (Intel Xeon).", "HSE06 ground state, with core levels and field gradients, in VASP (167 atoms): 4,031 s on 16 vCPUs (AMD EPYC)."]}